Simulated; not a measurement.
{"property": "hyperfine couplings of a paramagnetic defect, as ESR and ENDOR would see them", "host": "α-Al₂O₃", "formula": "Al2O3", "defect": "Ca on a site of Al next to a vacancy of Al", "symbol": "Ca_Al–v_Al", "charge": -3, "spin_S": "1/2", "method": "Every coupling is calculated by DFT, and not measured, in the plane-wave PAW program VASP 6.6.1 (a patched build), with the tensors as in Szász, Hornos, Marsman and Gali (Phys. Rev. B 88, 075202). Each is under its method's name: the screened hybrid HSE06; DD-PBE0, an unscreened hybrid with a share of 1/ε∞ = 0.322 of exact exchange (with ε∞ from r²SCAN in our DFT code); the meta-GGA r²SCAN; or the GGA PBEsol. With less exact exchange a trapped carrier tends to spread further. The cell has 190 sites, on r²SCAN's lattice from our DFT code, with the Γ point alone, a cutoff of 400 eV and the PAW files Al_GW, Ca_sv_GW and O. The starting structure and the spin came from an earlier search over sites, shapes and spins, in r²SCAN and HSE06 in our DFT code. HSE06 relaxed it at that spin, aiming at forces under 0.05 eV/Å. Each method was then made self-consistent at that one structure and spin, from HSE06's orbitals. The contact term includes VASP's perturbative term for the core's polarisation at O, which VASP finds with a GGA's potential in every method. It leaves out the frozen core's polarisation at Al and Ca. The calculation is scalar-relativistic, with no spin–orbit coupling, and so has no g shift and no orbital term. It has no vibrations either. Nuclear spins, moments and abundances are from EasySpin's table, after Stone (IAEA INDC(NDS)-0658 and 0650).", "lab_check": "For nuclei other than transition-metal guests' own, the method passed its check against 73 measured couplings of 45 centres: HSE06's median error in a coupling's size was 7%, with 65 within 30%. DD-PBE0's was 7%, r²SCAN's 10% and PBEsol's 19%. HSE06's median error in 16 measured quadrupole couplings' sizes was 8%, and 58 of 71 centres had the point group of their source's model. Signs weren't checked, and many of the measured values were read from abstracts or from others' tables. Another 8 measured centres have no finished calculation.", "known_error": "In tests in HSE06 on a few centres, the largest coupling of the atom with the most spin changed by up to 7% in a cell twice as large (5 centres, in SiC, AlN, Si₃N₄ and HfO₂), by up to 3% with a higher cutoff and finer grids (9 centres), and by under 1% when relaxed further (10). In the first two of those tests, weaker couplings changed by up to 11% and 6%. All of those were at the Γ point. For five more centres in smaller cells of InGaZnO₄, In₂O₃ and ZnO, three of them at a mean-value point, the higher cutoff and finer grids changed none by over 4%. In narrower gaps the spin reaches further, and the errors are larger: for Se⁺ in Si, in PBEsol, 512 sites on a mesh changed the nearest Si's coupling by about 20%, and a weaker one by over a factor of two. Each PAW file was tested on a few small radicals or free ions, against all-electron X2C in PySCF in the same functional, with the coupling's operator by our own code. Each isotope below has VASP's error in a for the worst test with s-like spin, and for the worst with pure p or d spin, whose a comes from polarisation alone, where there was such a test. Those errors are percentages of the all-electron HSE06 value, and a positive one lies on the side away from zero. With p or d spin, much of r²SCAN's and PBEsol's difference from HSE06 in a is this error in the core's treatment, so b and the atoms' spins compare the functionals more fairly. The field gradients weren't tested in that way. Quadrupole couplings of B, Zn, Ga, Ge and In may be somewhat off. Searching 61 defects again, with three times the random moves, found a lower state at 7 of their 183 stable charges (4%).", "definitions": "Couplings are for H = S·A·I, with the state's whole spin S, and include the sign of the isotope's magnetic moment. The isotropic part a is the contact term. The axial part b is half of the dipolar principal value of largest size, so an axial tensor has a + 2b along its axis and a − b across it. At g = 2, 28.0 MHz splits a line by 1 mT. Vzz is the electric field gradient's principal value of largest size, and η is |Vxx − Vyy|/|Vzz|. In the methods other than HSE06, b and Vzz are from the principal values whose axes lie nearest to HSE06's. An atom's spin is the net spin, in electrons, of all the space that is nearer to it than to any other atom, so a vacancy's is shared among its neighbours. The parts by angular momentum are those within its PAW sphere, which misses much of a diffuse orbital and can take in some of a neighbour's. Places are in Å from the defect's middle. They and the axes are in the Cartesian frame of the primitive cell below. A small v is a vacancy.", "notes": ["The quadrupole coupling of Al may be somewhat too small, through its PAW file."], "structure_in_HSE06": {"in_words": "One Al lies between the sites, with 6 O at 1.83 to 1.97 Å. One Ca lies 0.31 Å from a 6-fold site of Al, with 6 O at 2.07 to 2.35 Å. A 6-fold site of Al is empty, 2.01 Å from the Al and 2.56 Å from the Ca. A 6-fold site of Al is empty, 1.84 Å from the Al and 5.12 Å from the Ca. The two empty sites are 3.85 Å apart. Those two atoms are 3.62 Å apart. A host's atom between the sites, with an empty site beside it, has sometimes just swung aside, with its bonds whole.", "atoms_as_element_x_y_z_spin": ["Al -0.54 -0.31 -0.70 0.00", "Ca 1.61 0.94 1.94 0.02", "O 0.31 1.04 0.20 0.00", "O -1.46 -1.69 -1.60 0.00", "O 1.12 -0.45 -1.63 0.00", "O -1.31 1.19 -1.66 0.00", "O -2.18 -0.20 0.33 0.00", "O 0.20 -1.81 0.33 0.00", "O 0.72 -0.74 2.76 0.67", "O -1.24 1.02 2.76 0.00", "O 1.01 2.80 2.69 0.00", "O 0.24 -1.66 -3.98 0.00", "O -2.08 -0.31 -3.98 0.00", "O 0.25 1.02 -4.00 0.00", "O -1.27 -1.67 2.77 0.24", "O 3.67 0.92 2.67 0.00", "O 2.67 -0.26 0.37 0.00", "O 2.58 2.40 0.37 0.01", "Al -0.54 -0.32 -4.98 0.00", "Al -2.72 1.00 1.77 0.00"]}, "spin_on_all_atoms_by_element": {"HSE06": {"Al": 0.0, "Ca": 0.02, "O": 0.99}, "DD-PBE0": {"Al": 0.0, "Ca": 0.02, "O": 0.99}, "r²SCAN": {"Al": 0.0, "Ca": 0.01, "O": 0.99}, "PBEsol": {"Al": 0.01, "Ca": 0.01, "O": 0.98}}, "isotopes": {"⁴³Ca": {"I": "7/2", "γ/2π_MHz/T": -2.869, "Q_barn": -0.0408, "natural_abundance_percent": 0.135, "tests_on_radicals": {"with s-like spin": {"all_electron_a_in_HSE06_MHz": -299, "VASP's_error_percent": {"HSE06": 2, "r²SCAN": 3, "PBEsol": 3}}, "VASP's_error_in_b_in_HSE06_percent": -3}}, "²⁷Al": {"I": "5/2", "γ/2π_MHz/T": 11.103, "Q_barn": 0.1466, "natural_abundance_percent": 100.0, "tests_on_radicals": {"with s-like spin": {"all_electron_a_in_HSE06_MHz": 640, "VASP's_error_percent": {"HSE06": -1, "r²SCAN": -5, "PBEsol": 0}}, "with pure p spin": {"all_electron_a_in_HSE06_MHz": -118, "VASP's_error_percent": {"HSE06": 4, "r²SCAN": 11, "PBEsol": -4}}, "VASP's_error_in_b_in_HSE06_percent": 0}}, "¹⁷O": {"I": "5/2", "γ/2π_MHz/T": -5.774, "Q_barn": -0.0256, "natural_abundance_percent": 0.038, "tests_on_radicals": {"with s-like spin": {"all_electron_a_in_HSE06_MHz": -275, "VASP's_error_percent": {"HSE06": 3, "r²SCAN": 15, "PBEsol": 6}}, "with pure p spin": {"all_electron_a_in_HSE06_MHz": -58.8, "VASP's_error_percent": {"HSE06": 5, "r²SCAN": 69, "PBEsol": 19}}, "VASP's_error_in_b_in_HSE06_percent": 2}}}, "about_the_shells": "No symmetry was imposed on the runs. The approximate point group has those of the crystal's operations that keep the nearby atoms within 0.07 Å (0.2 Å in a flexible network, if its bonds match), and the main spins and their couplings within 15%, in HSE06 or on a mesh if one was run. Spins and tensors are averaged over it, since the supercell and its k-point often have less symmetry than the defect. Where they split like nuclei by more than that, the group found is too low. A shell is the nuclei of one element that lie about as far from the defect's middle and whose principal values match within about 5% of the largest, by symmetry or by chance. Its values are their mean, and its place, neighbours and axis are those of one of them. Only the defect's own atoms, those with the most spin and the most strongly coupled are given, and none that lies nearly as close to the defect's image in the next cell. The values are for one frozen structure, whose spin can be gathered on fewer atoms than ESR finds. A real centre that hops or tunnels between like distortions shows their average, and one on another of the host's sites may differ.", "approximate_point_group": "C1", "shells": [{"nucleus": "⁴³Ca", "count": 1, "role": "the defect's own", "place_Å": "1.61 0.94 1.94", "from_the_nearest_atom_with_the_most_spin_Å": 2.07, "neighbours": "6 O at 2.07 to 2.35 Å", "spin_on_each_atom": {"HSE06": 0.016, "DD-PBE0": 0.016, "r²SCAN": 0.015, "PBEsol": 0.015}, "spin_in_its_sphere_in_HSE06": {"s": 0.005, "p": 0.007, "d": 0.008}, "isotropic_a_MHz": {"HSE06": -16.4, "DD-PBE0": -17.4, "r²SCAN": -15.9, "PBEsol": -13.0}, "axial_b_MHz": {"HSE06": -4.1, "DD-PBE0": -4.17, "r²SCAN": -4.16, "PBEsol": -4.1}, "principal_values_in_HSE06_MHz": [-24.6, -12.4, -12.3], "axis_of_b_in_HSE06": "0.26 0.78 -0.57", "quadrupole_coupling_eQVzz/h_MHz": {"HSE06": -4.01, "DD-PBE0": -4.12, "r²SCAN": -3.96, "PBEsol": -3.74}, "η_in_HSE06": 0.61}, {"nucleus": "²⁷Al", "count": 1, "role": "the defect's own", "place_Å": "-0.54 -0.31 -0.70", "from_the_nearest_atom_with_the_most_spin_Å": 3.7, "neighbours": "6 O at 1.83 to 1.97 Å", "spin_on_each_atom": {"HSE06": 0.0, "DD-PBE0": 0.0, "r²SCAN": 0.0, "PBEsol": 0.0}, "isotropic_a_MHz": {"HSE06": -0.06, "DD-PBE0": -0.06, "r²SCAN": -0.11, "PBEsol": -0.12}, "axial_b_MHz": {"HSE06": 0.33, "DD-PBE0": 0.34, "r²SCAN": 0.31, "PBEsol": 0.29}, "principal_values_in_HSE06_MHz": [0.6, -0.43, -0.34], "axis_of_b_in_HSE06": "0.22 -0.18 0.96", "quadrupole_coupling_eQVzz/h_MHz": {"HSE06": -6.87, "DD-PBE0": -6.91, "r²SCAN": -6.58, "PBEsol": -6.67}, "η_in_HSE06": 0.78}, {"nucleus": "¹⁷O", "count": 1, "role": "the one with the most spin in HSE06", "place_Å": "0.72 -0.74 2.76", "neighbours": "2 Al at 1.79 to 1.83 Å and 1 Ca at 2.07 Å", "spin_on_each_atom": {"HSE06": 0.673, "DD-PBE0": 0.708, "r²SCAN": 0.617, "PBEsol": 0.529}, "spin_in_its_sphere_in_HSE06": {"s": 0.014, "p": 0.56}, "isotropic_a_MHz": {"HSE06": -79.8, "DD-PBE0": -85.8, "r²SCAN": -109, "PBEsol": -52.2}, "core's_part_of_a_in_HSE06_MHz": 88.1, "axial_b_MHz": {"HSE06": -106, "DD-PBE0": -112, "r²SCAN": -98.5, "PBEsol": -82.5}, "principal_values_in_HSE06_MHz": [-293, 27.1, 26.2], "axis_of_b_in_HSE06": "0.72 0.66 0.23", "quadrupole_coupling_eQVzz/h_MHz": {"HSE06": -12.5, "DD-PBE0": -13.2, "r²SCAN": -11.3, "PBEsol": -9.24}, "η_in_HSE06": 0.29}, {"nucleus": "¹⁷O", "count": 1, "place_Å": "-1.27 -1.67 2.77", "from_the_nearest_atom_with_the_most_spin_Å": 2.2, "neighbours": "3 Al at 1.79 to 1.91 Å", "spin_on_each_atom": {"HSE06": 0.235, "DD-PBE0": 0.217, "r²SCAN": 0.247, "PBEsol": 0.26}, "spin_in_its_sphere_in_HSE06": {"s": 0.009, "p": 0.205}, "isotropic_a_MHz": {"HSE06": -62.5, "DD-PBE0": -65.7, "r²SCAN": -70.1, "PBEsol": -46.3}, "core's_part_of_a_in_HSE06_MHz": 32.5, "axial_b_MHz": {"HSE06": -39.8, "DD-PBE0": -37.0, "r²SCAN": -41.4, "PBEsol": -41.7}, "principal_values_in_HSE06_MHz": [-142, -22.8, -22.7], "axis_of_b_in_HSE06": "0.84 0.53 -0.09", "quadrupole_coupling_eQVzz/h_MHz": {"HSE06": 5.84, "DD-PBE0": 5.69, "r²SCAN": 5.62, "PBEsol": 5.47}, "η_in_HSE06": 0.7}, {"nucleus": "²⁷Al", "count": 1, "place_Å": "-0.61 -0.32 3.94", "from_the_nearest_atom_with_the_most_spin_Å": 1.83, "neighbours": "6 O at 1.83 to 1.98 Å", "spin_on_each_atom": {"HSE06": -0.007, "DD-PBE0": -0.008, "r²SCAN": -0.006, "PBEsol": -0.004}, "spin_in_its_sphere_in_HSE06": {"s": -0.003, "p": -0.005, "d": -0.001}, "isotropic_a_MHz": {"HSE06": -26.8, "DD-PBE0": -28.5, "r²SCAN": -22.7, "PBEsol": -19.4}, "axial_b_MHz": {"HSE06": 0.86, "DD-PBE0": 0.97, "r²SCAN": 0.63, "PBEsol": 0.64}, "principal_values_in_HSE06_MHz": [-27.9, -27.4, -25.0], "axis_of_b_in_HSE06": "0.80 -0.16 -0.58", "quadrupole_coupling_eQVzz/h_MHz": {"HSE06": -4.91, "DD-PBE0": -4.69, "r²SCAN": -5.11, "PBEsol": -5.65}, "η_in_HSE06": 0.58}, {"nucleus": "²⁷Al", "count": 1, "place_Å": "-2.94 -1.70 3.52", "from_the_nearest_atom_with_the_most_spin_Å": 3.86, "neighbours": "6 O at 1.82 to 1.97 Å", "spin_on_each_atom": {"HSE06": 0.011, "DD-PBE0": 0.011, "r²SCAN": 0.011, "PBEsol": 0.012}, "spin_in_its_sphere_in_HSE06": {"s": 0.002, "p": 0.007, "d": 0.005}, "isotropic_a_MHz": {"HSE06": 15.1, "DD-PBE0": 15.5, "r²SCAN": 14.7, "PBEsol": 14.1}, "axial_b_MHz": {"HSE06": 3.85, "DD-PBE0": 3.61, "r²SCAN": 3.89, "PBEsol": 3.99}, "principal_values_in_HSE06_MHz": [22.8, 11.3, 11.2], "axis_of_b_in_HSE06": "0.89 -0.03 -0.46", "quadrupole_coupling_eQVzz/h_MHz": {"HSE06": -2.44, "DD-PBE0": -2.61, "r²SCAN": -2.34, "PBEsol": -2.39}, "η_in_HSE06": 0.94}, {"nucleus": "²⁷Al", "count": 1, "place_Å": "1.87 -1.84 3.58", "from_the_nearest_atom_with_the_most_spin_Å": 1.79, "neighbours": "6 O at 1.79 to 1.99 Å", "spin_on_each_atom": {"HSE06": -0.002, "DD-PBE0": -0.002, "r²SCAN": -0.003, "PBEsol": -0.001}, "spin_in_its_sphere_in_HSE06": {"s": -0.002, "p": -0.004}, "isotropic_a_MHz": {"HSE06": -18.7, "DD-PBE0": -19.6, "r²SCAN": -18.8, "PBEsol": -15.6}, "axial_b_MHz": {"HSE06": 1.54, "DD-PBE0": 1.56, "r²SCAN": 1.3, "PBEsol": 1.21}, "principal_values_in_HSE06_MHz": [-20.5, -20.0, -15.6], "axis_of_b_in_HSE06": "0.63 -0.63 0.45", "quadrupole_coupling_eQVzz/h_MHz": {"HSE06": -6.82, "DD-PBE0": -6.66, "r²SCAN": -6.99, "PBEsol": -7.55}, "η_in_HSE06": 0.34}, {"nucleus": "¹⁷O", "count": 1, "place_Å": "2.56 -0.44 4.76", "from_the_nearest_atom_with_the_most_spin_Å": 2.74, "neighbours": "4 Al at 1.87 to 2.05 Å", "spin_on_each_atom": {"HSE06": 0.029, "DD-PBE0": 0.026, "r²SCAN": 0.037, "PBEsol": 0.044}, "spin_in_its_sphere_in_HSE06": {"s": 0.001, "p": 0.027}, "isotropic_a_MHz": {"HSE06": -6.19, "DD-PBE0": -6.46, "r²SCAN": -7.92, "PBEsol": -4.78}, "core's_part_of_a_in_HSE06_MHz": 4.39, "axial_b_MHz": {"HSE06": -5.54, "DD-PBE0": -5.08, "r²SCAN": -6.73, "PBEsol": -7.34}, "principal_values_in_HSE06_MHz": [-17.3, -0.69, -0.62], "axis_of_b_in_HSE06": "0.61 -0.05 0.79", "quadrupole_coupling_eQVzz/h_MHz": {"HSE06": 1.71, "DD-PBE0": 1.73, "r²SCAN": 1.5, "PBEsol": 1.45}, "η_in_HSE06": 0.36}], "agreement_between_methods": {"about": "Each is against HSE06. The overlap is 1 − Σ|s − s′|/Σ(|s| + |s′|) over all atoms, and is 1 where their spins are the same. The counts and the mean are over the shells above that have a principal value of 5 MHz or more in HSE06, and the mean is of the changes' sizes, in the principal value whose axis lies nearest to that of HSE06's largest.", "DD-PBE0": {"overlap_of_the_atoms'_spins": 0.97, "shells_with_the_same_sign_of_a": "7 of 7", "same_strongest_shell": true, "mean_change_in_the_largest_principal_value_percent": 4}, "r²SCAN": {"overlap_of_the_atoms'_spins": 0.94, "shells_with_the_same_sign_of_a": "7 of 7", "same_strongest_shell": true, "mean_change_in_the_largest_principal_value_percent": 8}, "PBEsol": {"overlap_of_the_atoms'_spins": 0.86, "shells_with_the_same_sign_of_a": "7 of 7", "same_strongest_shell": true, "mean_change_in_the_largest_principal_value_percent": 15}}, "host_crystal": {"space_group": "R-3c", "primitive_cell_Å": ["-4.7596 0.0000 0.0000", "2.3798 -4.1219 0.0000", "-2.3798 1.3740 4.3321"], "supercell_matrix": [[-2, -3, -1], [0, 2, -1], [3, 0, -1]], "nearest_image_Å": 12.7}, "run_times": ["a rough start in PBEsol or PBEsol+U, an HSE06 relaxation, and the couplings in HSE06 and then in the three other methods, in VASP (189 atoms): 2,227 s on 16 vCPUs (AMD EPYC)."]}